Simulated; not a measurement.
{"formula": "Y6Sb2As3Te", "space_group": "C2/m", "property": "orbital make-up of the electronic states", "method": {"name": "r²SCAN+rVV10, with Löwdin's projections of the states", "program": "our DFT code", "known_error": "In our tests on 61 crystals, our DFT code and VASP agreed within 0.05 eV on a centre and 1 point on a share nine times in ten, but another choice of orbitals often changes a share by 10 to 60% of itself, and typically moves a centre by 0.1 eV, or by 0.3 for an early metal's d and 0.7 for a metal's p."}, "notes": ["Our DFT code projects the states on free atoms' orbitals, made orthogonal by Löwdin's method, and our own script averages over energy, so counts and shares are approximate.", "A shell's centre is the mean energy of the middle 80% of its filled states, over all its element's atoms, and its marks are the means around their 10% and 90% points. Its count includes its share of the bonds, so a formally empty shell has one too.", "Energies are from the Fermi level, and states are counted down to −17 eV. A shell may have gaps between its marks, so its centre is a mean and needn't be a level. Weight in a distant band can pull a mark far out, and the centre too.", "Densities of states are of both spins, and are converged to about 5%, except beside narrow peaks and in dips. Those at the Fermi level are averaged over about 0.1 eV, so beside a steep edge they take in its tail.", "The rest of the states lies in shells that aren't named, such as most elements' outer s, or in no orbital, as between the atoms. Most metals' empty p shells aren't projected on, so their neighbours' counts and shares take in part of that weight.", "The d shell of Y is wide enough to take in part of the neighbours' states, so its weight in the filled states and at the Fermi level can be too high.", "These states are calculated without spin–orbit coupling, which would split Sb 5p and Te 5p."], "structure": {"cell": {"a": 18.494, "b": 4.215, "c": 8.496, "beta": 103.83}, "sites": [["Y", "4i", 0.1635, 0, 0.0924], ["Y", "4i", 0.1731, 0, 0.5755], ["Y", "4i", 0.4961, 0, 0.7668], ["Sb", "4i", 0.3342, 0, 0.1683], ["As", "2a", 0, 0, 0], ["As", "4i", 0.3347, 0, 0.6663], ["Te", "2c", 0, 0, 0.5]], "relaxed_in": "r²SCAN+rVV10", "starting_structure": "a calculated one from the Alexandria database"}, "values": {"filled_shells": {"Y 4d": {"electrons_per_atom": 2.0, "centre_eV": null, "lower_mark_eV": null, "upper_mark_eV": -1.2}, "Sb 5s": {"electrons_per_atom": 1.5, "centre_eV": -9.46, "lower_mark_eV": -9.8, "upper_mark_eV": -8.6}, "Sb 5p": {"electrons_per_atom": 3.9, "centre_eV": -2.51, "lower_mark_eV": -4.1, "upper_mark_eV": -1.4}, "As 4s": {"electrons_per_atom": 1.5, "centre_eV": -11.11, "lower_mark_eV": -11.4, "upper_mark_eV": -10.6}, "As 4p": {"electrons_per_atom": 4.0, "centre_eV": -3.03, "lower_mark_eV": -4.3, "upper_mark_eV": -2.0}, "Te 5s": {"electrons_per_atom": 1.6, "centre_eV": -12.4, "lower_mark_eV": -12.6, "upper_mark_eV": -11.7}, "Te 5p": {"electrons_per_atom": 4.6, "centre_eV": -4.02, "lower_mark_eV": -5.0, "upper_mark_eV": -2.5}}, "states_at_the_fermi_level_per_eV_per_atom": 0.18, "mean_states_per_eV_per_atom_in_ranges_from_the_fermi_level": {"−1.5 to 0 eV": 0.16, "−0.3 to 0 eV": 0.16, "0 to 0.3 eV": 0.26, "0 to 1.5 eV": 0.4}, "shares_at_the_fermi_level_percent": {"Y 4d": 80, "As 4p": 6, "Sb 5p": 6, "Te 5p": 2, "the rest": 4}, "states_at_the_fermi_level_per_eV_per_atom_of_its_element": {"Y 4d": 0.29, "Sb 5s": 0.001, "Sb 5p": 0.069, "As 4s": 0.001, "As 4p": 0.046, "Te 5s": 0.001, "Te 5p": 0.049}}, "ground_state": {"method": "r²SCAN+rVV10", "program": "our DFT code", "energy_above_hull_meV_per_atom": 9, "magnetic_order": "none"}, "notes_on_the_results": {"notes": ["Part of Y 4d lies far down, among the s bands, which pull its lower mark down to −8.8 eV, and can pull its centre too, which comes out at −3.22 eV, so neither is given as a value.", "Within 1.5 eV of the Fermi level the density of states, per eV and atom and averaged over about 0.1 eV, is highest (0.64) at the upper end of that range. Within 1.5 eV of the Fermi level it is lowest (0.088) at −0.65 eV."]}, "run_times": {"this_property": ["Our DFT code, r²SCAN+rVV10 single point with density of states (12 atoms, 405 k-points, 2,048-point k-mesh for the density of states): 1.8 min on 16 vCPUs (AMD EPYC)."]}}